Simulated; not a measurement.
{"film": "amorphous In–Ga–Zn oxide (In:Ga:Zn = 2:1:2)", "defect": "one H in an oxygen vacancy", "series": "Single H atoms in oxygen vacancies in amorphous In–Ga–Zn oxide (In:Ga:Zn = 2:1:2), from site to site", "method": "Plane-wave PAW DFT in our DFT code, at the one k-point (¼, ¼, ¼) and at the film's own fixed lattice. r²SCAN found the structures, with the middle of a smooth cutoff at 330 eV in the searches and then at 540 eV. HSE06, DD-PBE0 and HISS are single points at those structures, at 510 eV. DD-PBE0 has 1/ε∞ = 0.265 of exact exchange, by the film's calculated ε∞, and HISS is a double range-separated hybrid. An even number of electrons was relaxed without spin, and then tested for a lower magnetic state in r²SCAN, but in the hybrids only at saddles with a narrow gap. \"HSE06, relaxed\" is no single point, but has each structure converged again in HSE06. At each charge DFT relaxed starting structures about the site, and for a full shell that stayed there a learned potential proposed more. The lowest form at the site was taken, which needn't be the lowest in the cell. Where hops were searched, it then settled, step by step, into any lower minimum that it reaches with its electrons kept, either over less than 0.2 eV or, if that minimum is no hop away, by a way no higher than its lowest hop. Values are for the settled form unless they say otherwise. Only forms with the H on metal were searched, and a hydroxyl beside trapped electrons may lie lower. Further electrons count as the defect's if a metal within 4.2 Å of the H has a good share of them, so their trap may be a new bond beside it. Some starts at −1 moved metals or an O by 1 to 3 Å to make room for one, and how fast such a form arises is unknown. The learned potential followed up only the first round of those starts, and only where that gave a new or lower form. A formation energy has the Fermi level at the conduction edge, counts O from ½O₂ and H from ½H₂ at rest, and has Kumagai and Oba's correction for a charge's images. A level (q/q′) is the Fermi level at which those charges tie. Levels are counted from the same method's conduction edge in the perfect cell, with its atoms at rest, so a negative one is in the gap and a positive one in the band. That edge is at Γ, from a 2×2×2 mesh. Electrons that spread over more than a quarter of the atoms are the band's, and give no value. Atoms' shares and charges, lengths and harmonic wavenumbers are r²SCAN's. A free energy adds the ideal gas and three modes for each atom that comes or goes, and no other change in the film's vibrations or edges. To see whether the glass itself had relaxed, each full shell's form was undone, with any missing O put back in the best of up to 25 holes. A form one hop away wasn't, and may include such a gain. It's the end of one of the lowest few hops, and others may end lower. In, Ga and Zn count as bonded to O within 2.65, 2.35 and 2.5 Å, and to H within 2.45, 2.2 and 2.25. A bond to O is broken or made if it passes that by 0.15 Å on both sides. Coordinates are in Å from the O, the vacant site, the H or the middle of two H.", "film's_making": "The film is modelled by 7 cubic, periodic and stoichiometric cells of 161 atoms, with no surface and no hydrogen of their own. A learned potential cooled each from a melt, at 10 K/ps from 1,900 to 700 K, at no pressure. 1 more of this film's cells was dropped for beginning to crystallise. r²SCAN relaxed the cells to zero pressure, though a cube keeps a shear stress of about 1 GPa, and aged them: it put a vacancy (neutral, and +2) or a proton at each O, or a hydride beside each metal atom, relaxed, undid that and relaxed again, and kept any form that was over 0.04 eV lower with no O–O or metal–metal bond. A wider search can still find lower ones. A sputtered or ALD film isn't made so, and its structure may differ.", "known_errors": "At 34 sites r²SCAN's search was repeated with twice the effort and another seed. Of their 60 forms, 49 kept their energy within 0.05 eV. Seven came out lower, by up to 0.4 eV (about 30% of r²SCAN's gap), and four higher, by up to 0.75. Forms in five compositions were relaxed again in cells eight times as large, in r²SCAN at the lower cutoff and with no new search. Some bare vacancies then gave their electrons to the band, and fell by 0.4 to 1.5 eV (30% of r²SCAN's gap or more), so the small cell can hold forms that a film wouldn't. They were all three neutral ones whose filled level lay within 0.3 eV of the conduction edge, three of 13 from there to 0.7, and seven of nine at +1 within 0.6, but none of 13 deeper forms. With electrons kept at the defect, 39 levels moved by 0.05 eV (root mean square; 4% of that gap), and 81 formation energies by 0.06, but 20 others, in which more than five atoms move over 0.5 Å, by 0.18 (15%). At the same structures, 16 r²SCAN levels differed in VASP by 0.04 eV, and 40 formation energies by 0.07 (root mean squares; 3 and 5% of the gap). From each method's conduction edge, 29 levels lay on average 0.57 eV higher in r²SCAN than in the RPA with G₀W₀'s edge, and 0.40 higher in HSE06 (19 and 14% of G₀W₀'s gap). DD-PBE0's and HISS's differed from the RPA's by 2 and 5% of it (root mean squares), though their gaps are 17% wider. Those tests were made before starts that rearrange the film were added at −1. With about twice the starts, that form's energy then stayed within 0.05 eV at 11 of 16 sites, fell at two, by up to 0.7 eV (about half of r²SCAN's gap), and rose at three, by up to 0.5. In cells eight times as large, 20 forms with two electrons trapped beside one H were relaxed again too. Five of the nine whose filled level lay over r²SCAN's conduction edge or within 0.3 eV of it gave them to the band, but none of 11 deeper ones. With their electrons kept, their levels moved by 0.05 eV (root mean square; 3% of r²SCAN's gap). ", "lab_check": "We found no measured thermodynamic level or formation energy of this defect in an amorphous film, so those and their trends with composition are unchecked. In crystalline ZnO, r²SCAN makes H on an O site a shallow donor, as is observed. Five of hydrogen's harmonic wavenumbers in crystalline ZnO and In₂O₃ were 5.3% from measured ones in r²SCAN (root mean square, with the stretches' anharmonicity taken out), which just misses our bar of 5%. This defect's two were 8% low and 5% high. HSE06's gap of amorphous InGaZnO₄ is 21% under measured ones, and DD-PBE0's and HISS's are 8 to 9% over.", "cell": {"atoms": "In28 Ga14 Zn28 O91", "side_Å": 12.76, "film's_density_g/cm³": 6.03}, "site": "cell 5, site 157 (InGaZn), an O that was chosen at random, apart from its cell's others", "that_O_in_the_perfect_film": {"its_metals_(and_how_many_O_each_has)": "Ga at 1.80 Å (4 O), Zn at 1.96 Å (4 O), In at 2.10 Å (5 O)", "Bader_charge_e": -1.29, "electron's_potential_energy_over_the_mean_at_O_eV": -0.21, "atoms_within_3.5_Å_xyz": "O 0.00 0.00 0.00; Ga -0.64 0.52 -1.60; Zn 0.95 1.59 0.64; In 1.45 -1.51 0.18; O -1.84 1.85 -1.24; O 1.12 -2.01 -1.87; O 1.31 1.17 2.47; O 0.76 -2.18 1.98; O 2.02 2.16 -0.83; O -1.54 -0.84 -2.57; O 0.26 1.08 -3.10; O -0.26 3.14 0.98; In 0.43 -0.58 3.24; Zn -2.18 2.53 0.55; Ga -0.66 -2.47 -2.25; O 3.33 -0.76 0.43; O -1.67 -1.47 2.67"}, "cell's_gap_eV": {"r²SCAN": 1.16, "HSE06": 2.26, "DD-PBE0": 3.1, "HISS": 3.17, "HSE06, relaxed": 2.3}, "calculated_static_permittivity_in_the_correction": 13.2, "charges": [{"charge": "+1", "starting_structures": "28", "hydrogen_is": "H on metal", "hydrogen": [{"nearest_O_Å": 2.751, "its_metals": "Ga at 1.60 Å (3 O), In at 2.16 Å (4 O)", "Bader_charge_e": -0.44}], "from_the_chosen_site_Å": 0.27, "film's_change": {"furthest_move": "Zn by 1.31 Å", "move_over_0.5_Å": "2 Zn and 1 O", "bonds_broken": "2 Zn–O", "bonds_made": "1 In–O and 2 Zn–O"}, "atoms_within_3.5_Å_xyz": "H 0.00 0.00 0.00; Ga -0.66 0.62 -1.32; In 1.24 -1.75 0.31; Zn 2.08 1.12 0.84; O 1.00 -1.89 -1.73; O -1.97 1.77 -0.84; O -1.64 -0.72 -2.31; O 1.92 2.16 -0.75; O 1.22 1.00 2.57; O 2.96 -0.62 0.50; O 0.11 1.21 -2.87; O 0.54 -2.25 2.11; Ga -0.78 -2.34 -2.05; O -1.57 -3.04 -0.57; O -0.23 3.23 1.28; In 0.28 -0.62 3.42", "H's_wavenumbers_cm⁻¹": [1703, 818, 591], "formation_energy_eV": {"r²SCAN": 3.29, "HSE06": 3.4, "DD-PBE0": 3.78, "HISS": 4.04, "HSE06, relaxed": 3.42}, "of_which_the_images'_correction_in_r²SCAN_eV": 0.09, "a_lower_form_one_hop_away": {"hop": "from H on metal to a hydroxyl", "barrier_in_r²SCAN_eV": 1.6, "formation_energy_eV": {"r²SCAN": 2.39, "HSE06": 2.33, "DD-PBE0": 2.73, "HISS": 3.11, "HSE06, relaxed": 2.35}}, "to_add_for_a_free_energy_eV": {"for its O, against 0.2 bar of O₂": {"100 °C": -0.4}, "for its H, against 0.05 bar of H₂": {"100 °C": 0.31}, "note": "Those two gases can't be in equilibrium together. In H₂, water sets a far lower potential for O, which wasn't calculated."}}, {"charge": "0", "starting_structures": "9, of which 7 gave electrons to the conduction band", "hydrogen_is": "H on metal", "hydrogen": [{"nearest_O_Å": 2.331, "its_metals": "Zn at 1.64 Å (3 O), Ga at 1.66 Å (4 O), In at 2.23 Å (4 O)", "Bader_charge_e": -0.48}], "trapped_electrons": {"of_the_highest_filled_level": "In with 4 O has 17% (and gains 0.35 e), In with 4 O has 14% (and gains 0.33 e)", "closest_of_those_metals": "In–In at 3.13 Å, against 3.36 in the perfect film"}, "from_the_chosen_site_Å": 0.86, "film's_change": {"furthest_move": "O by 2.77 Å", "move_over_0.5_Å": "4 O", "bonds_broken": "2 In–O", "bonds_made": "1 In–O and 3 Ga–O"}, "trapped_electrons'_Kohn–Sham_level_eV": {"r²SCAN": -0.32, "HSE06": -0.88, "DD-PBE0": -1.65, "HISS": -1.43, "HSE06, relaxed": -0.83}, "formation_energy_eV": {"r²SCAN": 5.02, "HSE06": 5.05, "DD-PBE0": 5.11, "HISS": 5.68, "HSE06, relaxed": 5.04}}, {"charge": "−1", "starting_structures": "64, of which 35 gave electrons to the conduction band, 2 went to another place or bonding and 1 trapped their charge elsewhere in the film", "hydrogen_is": "H on metal", "hydrogen": [{"nearest_O_Å": 2.227, "its_metals": "Ga at 1.52 Å (3 O), In at 2.15 Å (5 O)", "Bader_charge_e": -0.39}], "trapped_electrons": {"of_the_highest_filled_level": "In with 3 O has 27% (and gains 0.82 e), Zn with 3 O has 14% (and gains 0.25 e)", "closest_of_those_metals": "In–Zn at 2.59 Å, against 3.18 in the perfect film"}, "from_the_chosen_site_Å": 1.06, "film's_change": {"furthest_move": "O by 1.84 Å", "move_over_0.5_Å": "1 O", "bonds_broken": "1 In–O", "bonds_made": "2 In–O"}, "atoms_within_3.5_Å_xyz": "H 0.00 0.00 0.00; Ga -1.17 0.41 -0.88; In 0.72 -1.67 1.15; O -0.25 -0.10 2.21; Zn 0.61 1.52 1.74; O 0.53 -2.25 -0.93; O 1.44 2.04 0.05; O -0.54 1.16 -2.43; O -2.09 -1.02 -1.75; O -2.53 1.42 -0.25; O 2.65 -1.06 1.26; Ga -1.25 -2.65 -1.37; Zn 1.36 -1.53 -2.73; In 1.06 2.51 -2.06", "H's_wavenumbers_cm⁻¹": [2129, 712, 616], "trapped_electrons'_Kohn–Sham_level_eV": {"r²SCAN": -0.2, "HSE06": -0.8, "DD-PBE0": -1.56, "HISS": -1.29, "HSE06, relaxed": -0.84}, "formation_energy_eV": {"r²SCAN": 4.84, "HSE06": 4.51, "DD-PBE0": 4.18, "HISS": 4.54, "HSE06, relaxed": 4.48}, "of_which_the_images'_correction_in_r²SCAN_eV": 0.07, "to_add_for_a_free_energy_eV": {"for its O, against 0.2 bar of O₂": {"100 °C": -0.4}, "for its H, against 0.05 bar of H₂": {"100 °C": 0.33}, "note": "Those two gases can't be in equilibrium together. In H₂, water sets a far lower potential for O, which wasn't calculated."}}], "level_(+1/−1)_from_the_conduction_edge_eV": {"r²SCAN": 0.77, "HSE06": 0.56, "DD-PBE0": 0.2, "HISS": 0.25, "HSE06, relaxed": 0.53}, "that_level_with_the_lower_forms_one_hop_away_eV": {"r²SCAN": 1.23, "HSE06": 1.09, "DD-PBE0": 0.73, "HISS": 0.71, "HSE06, relaxed": 1.06}, "stable_charge_at_the_conduction_edge,_before_any_hop": {"r²SCAN": "+1", "HSE06": "+1", "DD-PBE0": "+1", "HISS": "+1", "HSE06, relaxed": "+1"}, "those_methods_agree_on_it": true, "formation_energy_of_this_site's_vacancy_with_no_H,_before_any_settling_elsewhere,_by_charge_eV": {"+2": {"r²SCAN": 3.42, "HSE06": 3.78, "DD-PBE0": 4.56, "HISS": 5.11, "HSE06, relaxed": 3.86}, "0": {"r²SCAN": 3.49, "HSE06": 3.31, "DD-PBE0": 3.35, "HISS": 3.75, "HSE06, relaxed": 3.31}}, "energy_of_filling_it_from_H₂,_for_each_H,_with_electrons_at_the_conduction_edge_eV": {"from charge 0 to +1": {"r²SCAN": -0.2, "HSE06": 0.09, "DD-PBE0": 0.43, "HISS": 0.29, "HSE06, relaxed": 0.11}, "from charge +2 to +1": {"r²SCAN": -0.13, "HSE06": -0.38, "DD-PBE0": -0.78, "HISS": -1.07, "HSE06, relaxed": -0.44}}, "notes": ["At charge 0, in r²SCAN, the highest filled level lies over the conduction edge or within 0.6 eV of it, so in a larger cell the band may take its electrons.", "At charge 0, the program warns of unconfirmed_state in r²SCAN, HSE06, DD-PBE0, HISS and relaxed HSE06.", "At charge −1, in r²SCAN, the highest filled level lies over the conduction edge or within 0.3 eV of it, so in a larger cell the band may take its electrons.", "At charge −1, a start whose charge was trapped further off, and so doesn't count as this defect's, lay 0.2 eV lower in the search."], "note_on_the_runs": "A run of rough relaxations has up to four, with the time of all and the steps of the longest.", "run_times": ["rough r²SCAN relaxations of a search, in our DFT code, 13 runs (161 atoms): 73 to 372 s each on 8 vCPUs (AMD EPYC).", "relaxations with a learned potential, and not DFT, 2 runs (161 atoms): 4 to 7 s each on one shared H100.", "rough r²SCAN relaxations of a search, in our DFT code, 25 runs (161 atoms): 162 to 1,926 s each on 4 vCPUs (AMD EPYC, Intel Xeon).", "r²SCAN relaxation and single point, in our DFT code, 5 runs (161 atoms): 149 to 711 s each on 8 vCPUs (AMD EPYC).", "single points in HSE06, DD-PBE0, HISS, with the search for lower states, in our DFT code, 2 runs (161 atoms): 36 to 45 s each on one H200.", "HSE06 relaxation and single point, in our DFT code, 2 runs (161 atoms): 20 to 21 s each on one H200.", "r²SCAN force constants by finite differences, in our DFT code, 3 runs (161 atoms): 200 to 254 s each on 8 vCPUs (AMD EPYC).", "single points in HSE06, DD-PBE0, HISS, with the search for lower states, in our DFT code, 2 runs (161 atoms): 43 to 164 s each on one H100.", "HSE06 relaxation and single point, in our DFT code, 2 runs (161 atoms): 28 to 71 s each on one H100.", "the molecule O₂ in each method, in our DFT code (2 atoms): 48 s on one H200.", "the molecule H₂ in each method, in our DFT code (2 atoms): 104 s on one H200.", "single points in r²SCAN, HSE06, DD-PBE0, HISS, with the search for lower states, in our DFT code (161 atoms): 113 s on one H200.", "single points in HSE06, with the search for lower states, in our DFT code (161 atoms): 37 s on one H200."]}